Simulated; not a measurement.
{"pair": "Li–Xe", "atomic_numbers": [3, 54], "series": ["Short-range repulsion between Li and another atom", "Short-range repulsion between Xe and another atom"], "about": "The energy of two neutral atoms as they're pushed together, over that of the separate atoms in the same method. It sets how an ion scatters and slows in plasma etching, sputtering and implantation. Each value is that of the lowest electronic state found with the nuclei at rest. A real collision can be too fast to stay in that state, and can eject electrons, and in a solid the neighbours change the last few eV.", "method": "All-electron calculations in PySCF, spin-unrestricted, with scalar relativity (spin-free X2C), Gaussian nuclei, density fitting and no spin–orbit coupling. The basis is Dyall's uncontracted all-electron triple-zeta one, to which we added even-tempered diffuse functions, and d and f functions in its gaps. It has no counterpoise correction. Of the functionals, r²SCAN is the main one, and only ωB97M-V has a term for dispersion.", "search": "At each distance r²SCAN searched the spins and the numbers of filled σ, π, δ and φ orbitals, in the like double-zeta basis, with real orbitals and the symmetry C2v. It moved one electron at a time, tried the neighbouring distances' configurations and orbitals, and tried opposite spins on the two atoms. The other methods ranked up to twelve of its configurations within 2 eV of its lowest, in that basis. Its own lowest few and each of theirs were then run in the triple-zeta basis, where each method gives its lowest. They all start from r²SCAN's orbitals, so they can miss a state that it puts higher or lacks, as where Hartree–Fock would part the two spins further, or slide into another of the same symmetry. No solution's stability was tested, so one may be a saddle point, and too high. For each free atom, up to eight within 2 eV were run in every method. A d-block atom was also run from every high-spin filling of its s and d orbitals, and of their hybrids. Under about 100 eV, Hartree–Fock then made a like search of its own for the pair, and gives the lower of its two results. MP2 and CCSD(T) weren't run on that search's states.", "correlated_methods": "CCSD(T) is unrestricted MP2 in the triple-zeta basis, plus the difference between CCSD(T) and MP2 in the double-zeta one, without its highest empty orbitals. For the pair it's the lowest over the configurations that are lowest in r²SCAN, ωB97M-V or MP2. A run with an amplitude over 0.6 has broken down, and isn't counted, for the pair or for an atom. CCSD(T) also needs the same Hartree–Fock determinant in both bases. So under 100 eV it isn't given where a jump in the difference between their MP2 correlation energies suggests otherwise, as at about 0.2% of points. MP2 and CCSD(T) correlate the outer 29 of the 57 electrons, and are given only at distances where a gap still lies between those and the rest. In MP2 tests of four heavy pairs that freeze shallow shells, that raised the repulsion by up to 4% at 20 to 110 eV, and by up to 16% at a few eV.", "formulas": "ZBL, Kr–C and Molière aren't calculations of this pair. They're the general screened Coulomb formulas that simulators of sputtering and implantation use, with the last two on Firsov's screening length, as in SDTrimSP's manual (Mutzke et al., report IPP 2019-02).", "numerical_checks": "A sample of 89 pairs was searched again, about twice as widely. Atoms with open d shells are the hardest to search, and there is one such atom in 39 of those pairs, and two in 14. Of the sample's 1845 distances, the second search was over 0.05 eV lower at 5 (at worst by 0.08 eV, for Mg–La at 2.2 Å, or 4% of its energy of 2.11 eV), and the first at 4 (at worst by 0.12 eV, for Br–Zr at 2 Å, or 7.1% of its energy of -1.67 eV). At 24 test geometries of 12 pairs, a much finer grid, exact integrals on the same density, and dropping fewer nearly dependent functions each moved r²SCAN's repulsion by at most 0.004 eV, and at most 0.7%.", "lab_check": "This sort of pair hasn't been checked against measurements, which we have only for pairs of noble gases. Pairs of noble gases missed our check against 26 curves of 14 pairs, which were fitted to the scattering of fast beams between 1954 and 1974, and mostly come from one review (Leonas, Sov. Phys. Usp. 15, 266 (1973)). At the middles of those curves, from 0.4 to 78 eV, r²SCAN's closest approach is off by a mean 5.4% (the mark was 5%, the signed mean is +3.7% and the worst 13%), CCSD(T)'s by 5.4% and the ZBL formula's by 9.7%. In its changes between pairs, of a mean 0.61 Å, r²SCAN is off by 21% (the mark was a third), with the right sign in 219 of the 222 over 0.1 Å.", "doubts": ["Some of these results are doubtful; see the notes after them."], "free_atoms_in_r²SCAN": {"Li": {"spin": 1, "highest_filled_level_eV": -3.26}, "Xe": {"spin": 0, "highest_filled_level_eV": -8.59}}, "energies_eV": [{"distance_Å": 0.1, "r²SCAN": 10757.8, "LDA": 10752.8, "PBE0": 10756.1, "ωB97M-V": 10757.5, "Hartree–Fock": 10761.2, "MP2": 10757.9, "CCSD(T)": 10757.6, "ZBL": 11144.3, "Kr–C": 10873.9, "Molière": 10395.4}, {"distance_Å": 0.125, "r²SCAN": 7446.1, "LDA": 7441.1, "PBE0": 7445.0, "ωB97M-V": 7446.0, "Hartree–Fock": 7451.3, "MP2": 7447.1, "ZBL": 7710.5, "Kr–C": 7475.8, "Molière": 7159.5}, {"distance_Å": 0.15, "r²SCAN": 5450.0, "LDA": 5444.8, "PBE0": 5448.9, "ωB97M-V": 5449.8, "Hartree–Fock": 5455.8, "MP2": 5451.1, "CCSD(T)": 5451.2, "ZBL": 5600.7, "Kr–C": 5409.8, "Molière": 5190.2}, {"distance_Å": 0.2, "r²SCAN": 3235.6, "LDA": 3230.4, "PBE0": 3234.8, "ωB97M-V": 3235.6, "Hartree–Fock": 3241.5, "MP2": 3237.2, "CCSD(T)": 3237.3, "ZBL": 3246.6, "Kr–C": 3132.3, "Molière": 3027.9}, {"distance_Å": 0.25, "r²SCAN": 2055.4, "LDA": 2050.9, "PBE0": 2054.7, "ωB97M-V": 2055.2, "Hartree–Fock": 2060.2, "MP2": 2056.2, "CCSD(T)": 2056.3, "ZBL": 2042.3, "Kr–C": 1978.0, "Molière": 1943.2}, {"distance_Å": 0.3, "r²SCAN": 1366.4, "LDA": 1362.6, "PBE0": 1365.9, "ωB97M-V": 1366.2, "Hartree–Fock": 1370.5, "MP2": 1366.7, "CCSD(T)": 1366.8, "ZBL": 1357.0, "Kr–C": 1321.2, "Molière": 1330.3}, {"distance_Å": 0.35, "r²SCAN": 950.7, "LDA": 947.2, "PBE0": 950.3, "ωB97M-V": 950.5, "Hartree–Fock": 954.6, "MP2": 950.9, "CCSD(T)": 951.0, "ZBL": 938.8, "Kr–C": 918.0, "Molière": 953.5}, {"distance_Å": 0.4, "r²SCAN": 689.9, "LDA": 686.5, "PBE0": 689.6, "ωB97M-V": 689.9, "Hartree–Fock": 693.9, "MP2": 690.3, "CCSD(T)": 690.4, "ZBL": 670.1, "Kr–C": 657.1, "Molière": 706.5}, {"distance_Å": 0.45, "r²SCAN": 517.6, "LDA": 514.2, "PBE0": 517.3, "ωB97M-V": 517.7, "Hartree–Fock": 521.8, "MP2": 518.2, "CCSD(T)": 518.3, "ZBL": 490.7, "Kr–C": 481.6, "Molière": 536.5}, {"distance_Å": 0.5, "r²SCAN": 396.7, "LDA": 393.4, "PBE0": 396.5, "ωB97M-V": 396.9, "Hartree–Fock": 401.1, "MP2": 397.4, "CCSD(T)": 397.6, "ZBL": 366.9, "Kr–C": 359.9, "Molière": 415.0}, {"distance_Å": 0.6, "r²SCAN": 240.7, "LDA": 237.8, "PBE0": 240.5, "ωB97M-V": 240.9, "Hartree–Fock": 244.3, "MP2": 241.0, "CCSD(T)": 241.1, "ZBL": 215.7, "Kr–C": 210.6, "Molière": 258.2}, {"distance_Å": 0.7, "r²SCAN": 150.4, "LDA": 148.1, "PBE0": 150.3, "ωB97M-V": 150.5, "Hartree–Fock": 153.1, "MP2": 150.5, "CCSD(T)": 150.6, "ZBL": 133.5, "Kr–C": 129.5, "Molière": 166.5}, {"distance_Å": 0.8, "r²SCAN": 97.72, "LDA": 95.89, "PBE0": 97.61, "ωB97M-V": 97.81, "Hartree–Fock": 99.84, "MP2": 97.73, "CCSD(T)": 97.72, "ZBL": 85.84, "Kr–C": 82.7, "Molière": 110.0}, {"distance_Å": 0.9, "r²SCAN": 66.31, "LDA": 64.79, "PBE0": 66.22, "ωB97M-V": 66.4, "Hartree–Fock": 67.99, "MP2": 66.32, "CCSD(T)": 66.26, "ZBL": 56.84, "Kr–C": 54.41, "Molière": 73.91}, {"distance_Å": 1.0, "r²SCAN": 46.72, "LDA": 45.39, "PBE0": 46.62, "ωB97M-V": 46.78, "Hartree–Fock": 48.09, "MP2": 46.7, "CCSD(T)": 46.63, "ZBL": 38.54, "Kr–C": 36.65, "Molière": 50.31}, {"distance_Å": 1.1, "r²SCAN": 33.68, "LDA": 32.49, "PBE0": 33.57, "ωB97M-V": 33.71, "Hartree–Fock": 34.85, "MP2": 33.63, "CCSD(T)": 33.58, "ZBL": 26.65, "Kr–C": 25.14, "Molière": 34.61}, {"distance_Å": 1.2, "r²SCAN": 24.5, "LDA": 23.4, "PBE0": 24.36, "ωB97M-V": 24.49, "Hartree–Fock": 25.51, "MP2": 24.4, "CCSD(T)": 24.38, "ZBL": 18.74, "Kr–C": 17.5, "Molière": 24.0}, {"distance_Å": 1.3, "r²SCAN": 17.8, "LDA": 16.8, "PBE0": 17.65, "ωB97M-V": 17.76, "Hartree–Fock": 18.67, "MP2": 17.67, "CCSD(T)": 17.67, "ZBL": 13.37, "Kr–C": 12.32, "Molière": 16.77}, {"distance_Å": 1.4, "r²SCAN": 12.86, "LDA": 11.98, "PBE0": 12.72, "ωB97M-V": 12.82, "Hartree–Fock": 13.6, "MP2": 12.71, "CCSD(T)": 12.73, "ZBL": 9.671, "Kr–C": 8.759, "Molière": 11.78}, {"distance_Å": 1.5, "r²SCAN": 9.233, "LDA": 8.464, "PBE0": 9.107, "ωB97M-V": 9.196, "Hartree–Fock": 9.86, "MP2": 9.085, "CCSD(T)": 9.107, "ZBL": 7.081, "Kr–C": 6.274, "Molière": 8.322}, {"distance_Å": 1.6, "r²SCAN": 6.594, "LDA": 5.934, "PBE0": 6.485, "ωB97M-V": 6.571, "Hartree–Fock": 7.119, "MP2": 6.459, "CCSD(T)": 6.477, "ZBL": 5.243, "Kr–C": 4.522, "Molière": 5.904}, {"distance_Å": 1.8, "r²SCAN": 3.329, "LDA": 2.853, "PBE0": 3.256, "ωB97M-V": 3.342, "Hartree–Fock": 3.702, "MP2": 3.233, "CCSD(T)": 3.241, "ZBL": 2.966, "Kr–C": 2.384, "Molière": 3.005}, {"distance_Å": 2.0, "r²SCAN": 1.68, "LDA": 1.336, "PBE0": 1.636, "ωB97M-V": 1.724, "Hartree–Fock": 1.956, "MP2": 1.623, "CCSD(T)": 1.621, "ZBL": 1.74, "Kr–C": 1.276, "Molière": 1.549}, {"distance_Å": 2.2, "r²SCAN": 0.864, "LDA": 0.611, "PBE0": 0.842, "ωB97M-V": 0.927, "Hartree–Fock": 1.082, "MP2": 0.838, "CCSD(T)": 0.83, "ZBL": 1.054, "Kr–C": 0.691, "Molière": 0.806}, {"distance_Å": 2.4, "r²SCAN": 0.465, "LDA": 0.27, "PBE0": 0.455, "ωB97M-V": 0.534, "Hartree–Fock": 0.649, "MP2": 0.461, "CCSD(T)": 0.45, "ZBL": 0.655, "Kr–C": 0.378, "Molière": 0.423}, {"distance_Å": 2.6, "r²SCAN": 0.267, "LDA": 0.109, "PBE0": 0.265, "ωB97M-V": 0.332, "Hartree–Fock": 0.431, "MP2": 0.279, "CCSD(T)": 0.267, "ZBL": 0.416, "Kr–C": 0.208, "Molière": 0.224}, {"distance_Å": 2.8, "r²SCAN": 0.165, "LDA": 0.031, "PBE0": 0.166, "ωB97M-V": 0.22, "Hartree–Fock": 0.315, "MP2": 0.186, "CCSD(T)": 0.174, "ZBL": 0.269, "Kr–C": 0.115, "Molière": 0.119}, {"distance_Å": 3.0, "r²SCAN": 0.107, "LDA": -0.009, "PBE0": 0.11, "ωB97M-V": 0.151, "Hartree–Fock": 0.244, "MP2": 0.133, "CCSD(T)": 0.121, "ZBL": 0.176, "Kr–C": 0.064, "Molière": 0.064}, {"distance_Å": 3.25, "r²SCAN": 0.062, "LDA": -0.034, "PBE0": 0.066, "ωB97M-V": 0.097, "Hartree–Fock": 0.183, "MP2": 0.089, "CCSD(T)": 0.08, "ZBL": 0.106, "Kr–C": 0.031, "Molière": 0.029}, {"distance_Å": 3.5, "r²SCAN": 0.03, "LDA": -0.046, "PBE0": 0.039, "ωB97M-V": 0.065, "Hartree–Fock": 0.136, "MP2": 0.058, "CCSD(T)": 0.05, "ZBL": 0.064, "Kr–C": 0.015, "Molière": 0.014}], "closest_approach": {"about": "The turning point of a head-on collision with that energy in the centre-of-mass frame, by interpolating each method's energies.", "values": [{"energy_eV": 1, "distance_Å": {"r²SCAN": 2.155, "LDA": 2.075, "PBE0": 2.147, "ωB97M-V": 2.174, "Hartree–Fock": 2.229, "MP2": 2.145, "CCSD(T)": 2.143, "ZBL": 2.222, "Kr–C": 2.079, "Molière": 2.134}, "formulas'_errors_in_%_of_r²SCAN's_distance": {"ZBL": 3.1, "Kr–C": -3.5, "Molière": -1.0}, "of_the_methods_but_Hartree–Fock": {"spread_in_%_of_r²SCAN's_distance": 4.6, "against_ZBL": "all stop the atoms closer together"}}, {"energy_eV": 3, "distance_Å": {"r²SCAN": 1.83, "LDA": 1.786, "PBE0": 1.824, "ωB97M-V": 1.832, "Hartree–Fock": 1.865, "MP2": 1.822, "CCSD(T)": 1.822, "ZBL": 1.796, "Kr–C": 1.728, "Molière": 1.801}, "formulas'_errors_in_%_of_r²SCAN's_distance": {"ZBL": -1.9, "Kr–C": -5.6, "Molière": -1.6}, "of_the_methods_but_Hartree–Fock": {"spread_in_%_of_r²SCAN's_distance": 2.5, "against_ZBL": "they disagree on the sign"}}, {"energy_eV": 10, "distance_Å": {"r²SCAN": 1.476, "LDA": 1.452, "PBE0": 1.472, "ωB97M-V": 1.475, "Hartree–Fock": 1.496, "MP2": 1.472, "CCSD(T)": 1.472, "ZBL": 1.389, "Kr–C": 1.361, "Molière": 1.447}, "formulas'_errors_in_%_of_r²SCAN's_distance": {"ZBL": -5.9, "Kr–C": -7.8, "Molière": -2.0}, "of_the_methods_but_Hartree–Fock": {"spread_in_%_of_r²SCAN's_distance": 1.6, "against_ZBL": "all stop the atoms farther apart"}}, {"energy_eV": 30, "distance_Å": {"r²SCAN": 1.136, "LDA": 1.124, "PBE0": 1.135, "ωB97M-V": 1.136, "Hartree–Fock": 1.148, "MP2": 1.136, "CCSD(T)": 1.135, "ZBL": 1.067, "Kr–C": 1.053, "Molière": 1.139}, "formulas'_errors_in_%_of_r²SCAN's_distance": {"ZBL": -6.1, "Kr–C": -7.4, "Molière": 0.2}, "of_the_methods_but_Hartree–Fock": {"spread_in_%_of_r²SCAN's_distance": 1.1, "against_ZBL": "all stop the atoms farther apart"}}, {"energy_eV": 100, "distance_Å": {"r²SCAN": 0.794, "LDA": 0.79, "PBE0": 0.794, "ωB97M-V": 0.795, "Hartree–Fock": 0.8, "MP2": 0.794, "CCSD(T)": 0.794, "ZBL": 0.765, "Kr–C": 0.757, "Molière": 0.824}, "formulas'_errors_in_%_of_r²SCAN's_distance": {"ZBL": -3.8, "Kr–C": -4.7, "Molière": 3.7}, "of_the_methods_but_Hartree–Fock": {"spread_in_%_of_r²SCAN's_distance": 0.6, "against_ZBL": "all stop the atoms farther apart"}}, {"energy_eV": 300, "distance_Å": {"r²SCAN": 0.555, "LDA": 0.553, "PBE0": 0.555, "ωB97M-V": 0.555, "Hartree–Fock": 0.558, "MP2": 0.555, "CCSD(T)": 0.555, "ZBL": 0.537, "Kr–C": 0.533, "Molière": 0.567}, "formulas'_errors_in_%_of_r²SCAN's_distance": {"ZBL": -3.3, "Kr–C": -4.0, "Molière": 2.3}, "of_the_methods_but_Hartree–Fock": {"spread_in_%_of_r²SCAN's_distance": 0.5, "against_ZBL": "all stop the atoms farther apart"}}, {"energy_eV": 1000, "distance_Å": {"r²SCAN": 0.3426, "LDA": 0.3421, "PBE0": 0.3426, "ωB97M-V": 0.3426, "Hartree–Fock": 0.3432, "MP2": 0.3427, "CCSD(T)": 0.3427, "ZBL": 0.3411, "Kr–C": 0.3378, "Molière": 0.3425}, "formulas'_errors_in_%_of_r²SCAN's_distance": {"ZBL": -0.5, "Kr–C": -1.4, "Molière": 0.0}, "of_the_methods_but_Hartree–Fock": {"spread_in_%_of_r²SCAN's_distance": 0.2, "against_ZBL": "all stop the atoms farther apart"}}, {"energy_eV": 3000, "distance_Å": {"r²SCAN": 0.2079, "LDA": 0.2078, "PBE0": 0.2079, "ωB97M-V": 0.2079, "Hartree–Fock": 0.2081, "MP2": 0.208, "CCSD(T)": 0.208, "ZBL": 0.208, "Kr–C": 0.2044, "Molière": 0.201}, "formulas'_errors_in_%_of_r²SCAN's_distance": {"ZBL": 0.0, "Kr–C": -1.7, "Molière": -3.4}, "of_the_methods_but_Hartree–Fock": {"spread_in_%_of_r²SCAN's_distance": 0.1, "against_ZBL": "all stop the atoms closer together"}}]}, "momentum_transfer_cross_section": {"about": "The classical scattering integral of 1 − cos θ over the impact area, at that energy in the centre-of-mass frame, by our own quadrature. A calculated curve counts only where it's positive, so the pair's attraction is left out. The nuclear stopping is the energy that the moving atom loses to one at rest, integrated over the impact area, and so is that area times half its loss in a head-on collision. It's for the elements' mean masses, and leaves out electronic stopping.", "values": [{"energy_eV": 100, "area_Å²": {"r²SCAN": 2.52, "LDA": 2.49, "PBE0": 2.52, "ωB97M-V": 2.52, "Hartree–Fock": 2.56, "MP2": 2.52, "CCSD(T)": 2.52, "ZBL": 2.28, "Kr–C": 2.23, "Molière": 2.65}, "formulas'_errors_in_%_of_r²SCAN's_area": {"ZBL": -9.3, "Kr–C": -11.3, "Molière": 5.2}, "nuclear_stopping": {"Li on Xe": {"energy_in_the_laboratory_eV": 105, "eV_Å²": {"r²SCAN": 25.3, "ZBL": 22.9}}, "Xe on Li": {"energy_in_the_laboratory_eV": 1992, "eV_Å²": {"r²SCAN": 479.0, "ZBL": 434.0}}}}, {"energy_eV": 300, "area_Å²": {"r²SCAN": 1.27, "LDA": 1.26, "PBE0": 1.27, "ωB97M-V": 1.27, "Hartree–Fock": 1.28, "MP2": 1.27, "CCSD(T)": 1.27, "ZBL": 1.18, "Kr–C": 1.16, "Molière": 1.35}, "formulas'_errors_in_%_of_r²SCAN's_area": {"ZBL": -7.2, "Kr–C": -8.7, "Molière": 6.4}, "nuclear_stopping": {"Li on Xe": {"energy_in_the_laboratory_eV": 316, "eV_Å²": {"r²SCAN": 38.2, "ZBL": 35.4}}, "Xe on Li": {"energy_in_the_laboratory_eV": 5975, "eV_Å²": {"r²SCAN": 722.0, "ZBL": 670.0}}}}, {"energy_eV": 1000, "area_Å²": {"r²SCAN": 0.522, "LDA": 0.52, "PBE0": 0.522, "ωB97M-V": 0.522, "Hartree–Fock": 0.525, "MP2": 0.523, "CCSD(T)": 0.523, "ZBL": 0.505, "Kr–C": 0.497, "Molière": 0.537}, "formulas'_errors_in_%_of_r²SCAN's_area": {"ZBL": -3.3, "Kr–C": -4.8, "Molière": 2.8}, "nuclear_stopping": {"Li on Xe": {"energy_in_the_laboratory_eV": 1053, "eV_Å²": {"r²SCAN": 52.4, "ZBL": 50.7}}, "Xe on Li": {"energy_in_the_laboratory_eV": 19918, "eV_Å²": {"r²SCAN": 992.0, "ZBL": 959.0}}}}, {"energy_eV": 3000, "area_Å²": {"r²SCAN": 0.206, "LDA": 0.205, "PBE0": 0.206, "ωB97M-V": 0.206, "Hartree–Fock": 0.206, "MP2": 0.206, "CCSD(T)": 0.206, "ZBL": 0.204, "Kr–C": 0.199, "Molière": 0.199}, "formulas'_errors_in_%_of_r²SCAN's_area": {"ZBL": -0.7, "Kr–C": -3.3, "Molière": -3.4}, "nuclear_stopping": {"Li on Xe": {"energy_in_the_laboratory_eV": 3159, "eV_Å²": {"r²SCAN": 62.0, "ZBL": 61.5}}, "Xe on Li": {"energy_in_the_laboratory_eV": 59755, "eV_Å²": {"r²SCAN": 1170.0, "ZBL": 1160.0}}}}]}, "electronic_states": {"about": "In r²SCAN. The screening is the energy as a share of the bare nuclei's repulsion. The spin is the excess of electrons with one spin over those with the other, or 2S. Where S² is well over S(S + 1), the determinant mixes several spin states, and its spin needn't be the true ground state's. Other methods' spins are given where their lowest configuration's differs. A dipole is positive if the second atom's end is. The next configuration's energy is over the lowest's, and is given only where one that was run lies within 1 eV. It has to differ in its numbers of σ, π, δ or φ electrons, or of doubly filled orbitals.", "values": [{"distance_Å": 0.1, "screening": 0.461, "electrons": "25 σ, 24 π, 8 δ", "spin": 3, "S²": 3.75, "highest_filled_level_eV": -2.4, "dipole_D": -0.54, "spin_in_other_methods": {"LDA": 1, "PBE0": 1, "ωB97M-V": 1, "CCSD(T)": 1}, "next_configuration_eV": 0.07, "starts_tried": 15}, {"distance_Å": 0.125, "screening": 0.399, "electrons": "25 σ, 24 π, 8 δ", "spin": 1, "S²": 0.85, "highest_filled_level_eV": -1.99, "dipole_D": 1.41, "spin_in_other_methods": {"Hartree–Fock": 3}, "starts_tried": 15}, {"distance_Å": 0.15, "screening": 0.35, "electrons": "25 σ, 24 π, 8 δ", "spin": 1, "S²": 0.75, "highest_filled_level_eV": -2.33, "dipole_D": 2.14, "starts_tried": 10}, {"distance_Å": 0.2, "screening": 0.277, "electrons": "25 σ, 24 π, 8 δ", "spin": 1, "S²": 0.75, "highest_filled_level_eV": -2.31, "dipole_D": 1.84, "starts_tried": 8}, {"distance_Å": 0.25, "screening": 0.22, "electrons": "25 σ, 24 π, 8 δ", "spin": 1, "S²": 0.75, "highest_filled_level_eV": -2.32, "dipole_D": 1.77, "next_configuration_eV": 0.83, "starts_tried": 8}, {"distance_Å": 0.3, "screening": 0.176, "electrons": "25 σ, 24 π, 8 δ", "spin": 1, "S²": 0.75, "highest_filled_level_eV": -2.34, "dipole_D": 2.15, "next_configuration_eV": 0.95, "starts_tried": 8}, {"distance_Å": 0.35, "screening": 0.143, "electrons": "25 σ, 24 π, 8 δ", "spin": 1, "S²": 0.75, "highest_filled_level_eV": -2.37, "dipole_D": 2.82, "starts_tried": 8}, {"distance_Å": 0.4, "screening": 0.118, "electrons": "25 σ, 24 π, 8 δ", "spin": 1, "S²": 0.75, "highest_filled_level_eV": -2.41, "dipole_D": 3.26, "starts_tried": 8}, {"distance_Å": 0.45, "screening": 0.0998, "electrons": "25 σ, 24 π, 8 δ", "spin": 1, "S²": 0.75, "highest_filled_level_eV": -2.38, "dipole_D": 3.43, "starts_tried": 8}, {"distance_Å": 0.5, "screening": 0.085, "electrons": "25 σ, 24 π, 8 δ", "spin": 1, "S²": 0.75, "highest_filled_level_eV": -2.27, "dipole_D": 3.29, "starts_tried": 8}, {"distance_Å": 0.6, "screening": 0.0619, "electrons": "25 σ, 24 π, 8 δ", "spin": 1, "S²": 0.75, "highest_filled_level_eV": -2.23, "dipole_D": -0.05, "next_configuration_eV": 0.91, "starts_tried": 8}, {"distance_Å": 0.7, "screening": 0.0451, "electrons": "25 σ, 24 π, 8 δ", "spin": 1, "S²": 0.75, "highest_filled_level_eV": -2.21, "dipole_D": 0.14, "next_configuration_eV": 0.91, "starts_tried": 8}, {"distance_Å": 0.8, "screening": 0.0335, "electrons": "25 σ, 24 π, 8 δ", "spin": 1, "S²": 0.76, "highest_filled_level_eV": -2.35, "dipole_D": 1.47, "starts_tried": 8}, {"distance_Å": 0.9, "screening": 0.0256, "electrons": "25 σ, 24 π, 8 δ", "spin": 1, "S²": 0.75, "highest_filled_level_eV": -2.55, "dipole_D": 2.55, "starts_tried": 8}, {"distance_Å": 1.0, "screening": 0.02, "electrons": "25 σ, 24 π, 8 δ", "spin": 1, "S²": 0.75, "highest_filled_level_eV": -2.76, "dipole_D": 3.11, "starts_tried": 6}, {"distance_Å": 1.1, "screening": 0.0159, "electrons": "25 σ, 24 π, 8 δ", "spin": 1, "S²": 0.75, "highest_filled_level_eV": -2.89, "dipole_D": 3.32, "starts_tried": 6}, {"distance_Å": 1.2, "screening": 0.0126, "electrons": "25 σ, 24 π, 8 δ", "spin": 1, "S²": 0.75, "highest_filled_level_eV": -2.91, "dipole_D": 3.48, "starts_tried": 6}, {"distance_Å": 1.3, "screening": 0.00992, "electrons": "25 σ, 24 π, 8 δ", "spin": 1, "S²": 0.75, "highest_filled_level_eV": -2.86, "dipole_D": 3.66, "starts_tried": 6}, {"distance_Å": 1.4, "screening": 0.00772, "electrons": "25 σ, 24 π, 8 δ", "spin": 1, "S²": 0.75, "highest_filled_level_eV": -2.79, "dipole_D": 3.84, "starts_tried": 6}, {"distance_Å": 1.5, "screening": 0.00594, "electrons": "25 σ, 24 π, 8 δ", "spin": 1, "S²": 0.75, "highest_filled_level_eV": -2.72, "dipole_D": 4.02, "starts_tried": 6}, {"distance_Å": 1.6, "screening": 0.00452, "electrons": "25 σ, 24 π, 8 δ", "spin": 1, "S²": 0.75, "highest_filled_level_eV": -2.66, "dipole_D": 4.18, "starts_tried": 6}, {"distance_Å": 1.8, "screening": 0.00257, "electrons": "25 σ, 24 π, 8 δ", "spin": 1, "S²": 0.75, "highest_filled_level_eV": -2.58, "dipole_D": 4.43, "starts_tried": 6}, {"distance_Å": 2.0, "screening": 0.00144, "electrons": "25 σ, 24 π, 8 δ", "spin": 1, "S²": 0.75, "highest_filled_level_eV": -2.55, "dipole_D": 4.54, "starts_tried": 6}, {"distance_Å": 2.2, "screening": 0.000815, "electrons": "25 σ, 24 π, 8 δ", "spin": 1, "S²": 0.75, "highest_filled_level_eV": -2.56, "dipole_D": 4.47, "starts_tried": 6}, {"distance_Å": 2.4, "screening": 0.000478, "electrons": "25 σ, 24 π, 8 δ", "spin": 1, "S²": 0.75, "highest_filled_level_eV": -2.61, "dipole_D": 4.22, "starts_tried": 6}, {"distance_Å": 2.6, "screening": 0.000298, "electrons": "25 σ, 24 π, 8 δ", "spin": 1, "S²": 0.75, "highest_filled_level_eV": -2.68, "dipole_D": 3.82, "starts_tried": 6}, {"distance_Å": 2.8, "screening": 0.000198, "electrons": "25 σ, 24 π, 8 δ", "spin": 1, "S²": 0.75, "highest_filled_level_eV": -2.77, "dipole_D": 3.29, "starts_tried": 6}, {"distance_Å": 3.0, "screening": 0.000138, "electrons": "25 σ, 24 π, 8 δ", "spin": 1, "S²": 0.75, "highest_filled_level_eV": -2.86, "dipole_D": 2.72, "starts_tried": 6}, {"distance_Å": 3.25, "screening": 8.59e-05, "electrons": "25 σ, 24 π, 8 δ", "spin": 1, "S²": 0.75, "highest_filled_level_eV": -2.98, "dipole_D": 2.0, "starts_tried": 6}, {"distance_Å": 3.5, "screening": 4.54e-05, "electrons": "25 σ, 24 π, 8 δ", "spin": 1, "S²": 0.75, "highest_filled_level_eV": -3.07, "dipole_D": 1.36, "starts_tried": 6}]}, "convergence_with_the_basis": [{"distance_Å": 0.2, "r²SCAN_eV": {"double_zeta": 3241.8, "triple_zeta": 3235.6, "quadruple_zeta": 3234.0}, "triple_over_quadruple_in_%": 0.0}, {"distance_Å": 0.6, "r²SCAN_eV": {"double_zeta": 242.3, "triple_zeta": 240.7, "quadruple_zeta": 240.5}, "triple_over_quadruple_in_%": 0.1}, {"distance_Å": 1.1, "r²SCAN_eV": {"double_zeta": 33.92, "triple_zeta": 33.68, "quadruple_zeta": 33.63}, "triple_over_quadruple_in_%": 0.1}, {"distance_Å": 1.8, "r²SCAN_eV": {"double_zeta": 3.376, "triple_zeta": 3.329, "quadruple_zeta": 3.32}, "triple_over_quadruple_in_%": 0.3}], "against_VASP": {"about": "How close VASP's PAW files can come. These are other runs than those above: r²SCAN without spin and with Fermi smearing of 0.3 eV, for the pair and its atoms, so that both codes treat spin and occupations alike. The values are free energies. VASP had its PBE-made files, a cubic box of 11 Å and the stated cutoff. Its error is against PySCF with all electrons, and includes those of its frozen cores, its overlapping spheres, its cutoff and its box, and that of PySCF's basis. The box's reached 3.5% in tests with Cs, at 3 eV. VASP's error is given as a percentage only where the all-electron repulsion is over 3 eV. A null is a run that didn't converge or finish, as VASP's may not where its spheres overlap far.", "values": [{"distance_Å": 0.6, "all_electrons_eV": 240.5, "VASP_eV": {"Li and Xe at 400 eV": 113.1, "Li_sv and Xe at 500 eV": null, "Li_AE_GW and Xe_sv_GW at 900 eV": 293.1}, "error_in_%": {"Li and Xe at 400 eV": -53.0, "Li_AE_GW and Xe_sv_GW at 900 eV": 21.9}}, {"distance_Å": 0.7, "all_electrons_eV": 150.3, "VASP_eV": {"Li and Xe at 400 eV": 87.66, "Li_sv and Xe at 500 eV": null, "Li_AE_GW and Xe_sv_GW at 900 eV": 172.9}, "error_in_%": {"Li and Xe at 400 eV": -41.7, "Li_AE_GW and Xe_sv_GW at 900 eV": 15.0}}, {"distance_Å": 0.8, "all_electrons_eV": 97.69, "VASP_eV": {"Li and Xe at 400 eV": 68.82, "Li_sv and Xe at 500 eV": 112.6, "Li_AE_GW and Xe_sv_GW at 900 eV": 108.4}, "error_in_%": {"Li and Xe at 400 eV": -29.6, "Li_sv and Xe at 500 eV": 15.2, "Li_AE_GW and Xe_sv_GW at 900 eV": 11.0}}, {"distance_Å": 0.9, "all_electrons_eV": 66.35, "VASP_eV": {"Li and Xe at 400 eV": 54.14, "Li_sv and Xe at 500 eV": 86.37, "Li_AE_GW and Xe_sv_GW at 900 eV": 72.3}, "error_in_%": {"Li and Xe at 400 eV": -18.4, "Li_sv and Xe at 500 eV": 30.2, "Li_AE_GW and Xe_sv_GW at 900 eV": 9.0}}, {"distance_Å": 1.0, "all_electrons_eV": 46.79, "VASP_eV": {"Li and Xe at 400 eV": 42.22, "Li_sv and Xe at 500 eV": 60.93, "Li_AE_GW and Xe_sv_GW at 900 eV": 49.89}, "error_in_%": {"Li and Xe at 400 eV": -9.8, "Li_sv and Xe at 500 eV": 30.2, "Li_AE_GW and Xe_sv_GW at 900 eV": 6.6}}, {"distance_Å": 1.1, "all_electrons_eV": 33.78, "VASP_eV": {"Li and Xe at 400 eV": 32.39, "Li_sv and Xe at 500 eV": 38.08, "Li_AE_GW and Xe_sv_GW at 900 eV": 35.11}, "error_in_%": {"Li and Xe at 400 eV": -4.1, "Li_sv and Xe at 500 eV": 12.7, "Li_AE_GW and Xe_sv_GW at 900 eV": 3.9}}, {"distance_Å": 1.2, "all_electrons_eV": 24.58, "VASP_eV": {"Li and Xe at 400 eV": 24.39, "Li_sv and Xe at 500 eV": 23.19, "Li_AE_GW and Xe_sv_GW at 900 eV": 25.03}, "error_in_%": {"Li and Xe at 400 eV": -0.8, "Li_sv and Xe at 500 eV": -5.7, "Li_AE_GW and Xe_sv_GW at 900 eV": 1.8}}, {"distance_Å": 1.3, "all_electrons_eV": 17.86, "VASP_eV": {"Li and Xe at 400 eV": 18.06, "Li_sv and Xe at 500 eV": 15.53, "Li_AE_GW and Xe_sv_GW at 900 eV": 17.98}, "error_in_%": {"Li and Xe at 400 eV": 1.1, "Li_sv and Xe at 500 eV": -13.1, "Li_AE_GW and Xe_sv_GW at 900 eV": 0.7}}, {"distance_Å": 1.4, "all_electrons_eV": 12.9, "VASP_eV": {"Li and Xe at 400 eV": 13.16, "Li_sv and Xe at 500 eV": 11.65, "Li_AE_GW and Xe_sv_GW at 900 eV": 12.92}, "error_in_%": {"Li and Xe at 400 eV": 2.0, "Li_sv and Xe at 500 eV": -9.7, "Li_AE_GW and Xe_sv_GW at 900 eV": 0.2}}, {"distance_Å": 1.5, "all_electrons_eV": 9.256, "VASP_eV": {"Li and Xe at 400 eV": 9.48, "Li_sv and Xe at 500 eV": 8.809, "Li_AE_GW and Xe_sv_GW at 900 eV": 9.252}, "error_in_%": {"Li and Xe at 400 eV": 2.4, "Li_sv and Xe at 500 eV": -4.8, "Li_AE_GW and Xe_sv_GW at 900 eV": 0.0}}, {"distance_Å": 1.6, "all_electrons_eV": 6.6, "VASP_eV": {"Li and Xe at 400 eV": 6.766, "Li_sv and Xe at 500 eV": 6.545, "Li_AE_GW and Xe_sv_GW at 900 eV": 6.586}, "error_in_%": {"Li and Xe at 400 eV": 2.5, "Li_sv and Xe at 500 eV": -0.8, "Li_AE_GW and Xe_sv_GW at 900 eV": -0.2}}, {"distance_Å": 1.8, "all_electrons_eV": 3.315, "VASP_eV": {"Li and Xe at 400 eV": 3.384, "Li_sv and Xe at 500 eV": 3.342, "Li_AE_GW and Xe_sv_GW at 900 eV": 3.291}, "error_in_%": {"Li and Xe at 400 eV": 2.1, "Li_sv and Xe at 500 eV": 0.8, "Li_AE_GW and Xe_sv_GW at 900 eV": -0.7}}]}, "notes_on_the_results": {"doubts": ["CCSD(T) gave no result at 0.125 Å, as it or its Hartree–Fock run didn't converge, or its frozen orbitals had no gap above them in the smaller basis.", "At 0.1 Å a coupled-cluster amplitude is over 0.25, so one determinant describes the pair poorly, and MP2 and CCSD(T) are less sure there."]}, "run_times": ["a free atom's levels in PySCF, in r²SCAN and then Hartree–Fock, to choose its frozen core, 2 runs (1 atoms): 3 to 4 s each on 16 vCPUs (AMD EPYC).", "all-electron runs of a free atom in PySCF: a search of its configurations in r²SCAN, and then LDA, PBE0, ωB97M-V, Hartree–Fock, MP2 and CCSD(T), 2 runs (1 atoms): 7 to 53 s each on 16 vCPUs (AMD EPYC).", "all-electron runs of the pair at each distance in PySCF: a search of its configurations in r²SCAN, and then LDA, PBE0, ωB97M-V, Hartree–Fock, MP2 and CCSD(T) (2 atoms): 1,226 s on 32 vCPUs (AMD EPYC).", "a search of the pair's configurations, in all-electron Hartree–Fock in PySCF (2 atoms): 194 s on 16 vCPUs (AMD EPYC).", "all-electron r²SCAN single points without spin in PySCF, of the pair and its atoms (2 atoms): 38 s on 16 vCPUs (AMD EPYC)."]}